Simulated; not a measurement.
{"formula": "MnAl2", "space_group": "Cmmm", "property": "plasma frequency and Fermi velocity", "method": {"name": "r²SCAN", "program": "The DFT code and BoltzTraP2 26.3.1", "known_error": "In our tests on 28 metals, its plasma frequencies missed the measured ones by 13% in the median and were mostly too high, most of all in the magnets Fe and FeSn, at 1.7 and 2.6 times the measured."}, "notes": ["BoltzTraP2 interpolated the bands from 536 irreducible k-points. The sums over the Fermi surface are at 300 K, without spin–orbit coupling. The plasma frequency is Drude's, unscreened. All electrons are taken to have one mean free path λ, which isn't calculated. Correlations that make electrons heavier are left out.", "These are the figures of the magnetic order that is given, and can change much with that order.", "The remaining notes are on the crystal's structure and ground state.", "r²SCAN can give a metal moments that are too large, or that the real one lacks, and can choose the wrong order.", "r²SCAN's large moments on Mn made several metals' volumes over 5% too large in our tests."], "values": {"plasma_frequency_eV": 3.19, "rms_fermi_velocity_1e5_m_per_s": 4.33, "resistivity_times_mean_free_path_1e-16_ohm_m2": 24.1, "lowest_plasma_frequency_eV": 2.2, "highest_plasma_frequency_eV": 3.92, "resistivity_times_mean_free_path_along_best_axis_1e-16_ohm_m2": 16.5, "resistivity_times_mean_free_path_along_worst_axis_1e-16_ohm_m2": 38.7}, "structure": {"cell": {"a": 3.89, "b": 11.697, "c": 3.777}, "sites": [["Mn", "4i", 0, 0.3425, 0], ["Al", "2a", 0, 0, 0], ["Al", "2c", 0.5, 0, 0.5], ["Al", "4j", 0, 0.1732, 0.5]], "relaxed_in": "r²SCAN", "starting_structure": "a calculated one from the Alexandria database"}, "ground_state": {"method": "r²SCAN", "program": "dft", "energy_above_hull_meV_per_atom": 11, "magnetic_order": "antiferromagnetic"}, "notes_on_the_results": {"notes": ["The plasma frequency is 3.92 eV along c, 3.20 along a and 2.20 along b, with a root mean square of 3.19. On their own k-mesh, these sums have 0.30 states per eV and atom at the Fermi level.", "The resistivity times λ is 16.5 × 10⁻¹⁶ Ω m² along c, 26.4 along a and 38.7 along b, with a harmonic mean of 24.1."]}, "run_times": {"this_property": ["r²SCAN single point with band energies, 5 runs (12 atoms, 486 k-points, spin-polarised): from 17 s (bands at 90 k-points) to 31 s (bands at 320 k-points) on 16 vCPUs (AMD EPYC), summing to 2.1 min.", "BoltzTraP2, band interpolation and Boltzmann transport, 3 runs (12 atoms): from 5 s (14 bands, 219 irreducible k-points) to 6 s (14 bands, 536 irreducible k-points) on 4 vCPUs (AMD EPYC), summing to 17 s.", "Together these used 35 vCPU-minutes."]}}